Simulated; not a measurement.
{"formula": "Mg4Zn", "space_group": "I4/m", "property": "optical response and colour of a metal", "method": {"name": "r²SCAN", "program": "dft", "known_error": "In our tests on 21 metals, its reflectance near 633 nm missed the measured one by 4 percentage points in the median, but by 19 to 28 in copper, TiN and AuAl₂, and in an earlier test by 38 in VN."}, "notes": ["The spectrum is that of independent particles, without local fields or spin–orbit coupling. The free electrons' damping isn't calculated, but taken as 0.1 eV. The transitions between bands are smeared by 0.1 eV, and their lifetimes, which would smooth peaks and dips, are left out.", "A reflectance is a flat surface's at normal incidence, and the colour is that of its mirror reflection in daylight. They and ε are means over polarisations. The film is free-standing and has that mean ε, and the sunlight is AM1.5G. The sphere is far smaller than the wavelength, and a value for a range is a mean over photon energy.", "The lowest plasmon is taken as the first energy at which ε₁ rises through zero with an ε₂ under 2, or under 5 if that zero is sharp. The strongest peak of energy loss can lie far higher. Over 8 eV ε₁ often grazes zero, so the plasmon can be many eV wide, and another zero could have counted. Its energy hasn't been tested against measurement."], "structure": {"cell": {"a": 7.904, "c": 3.292}, "sites": [["Mg", "8h", 0.2213, 0.4164, 0], ["Zn", "2a", 0, 0, 0]], "relaxed_in": "r²SCAN", "starting_structure": "a calculated one from the Alexandria database"}, "values": {"unscreened_plasma_energy_of_free_electrons_eV": 7.71, "least_unscreened_plasma_energy_over_polarisations_eV": 7.54, "polarisation_of_plasmon_and_onset": "none, as they are those of the mean ε", "lowest_plasmon_eV": 11.3, "interband_onset_eV": null, "reflectance_percent": {"450 nm": 90, "550 nm": 90, "633 nm": 90, "650 nm": 90}, "permittivity_at_633_nm": {"ε1": -33, "ε2": 11}, "interband_ε2": {"0.5 eV": 133, "0.75 eV": 114, "1 eV": 64, "1.25 eV": 40, "1.5 eV": 21, "2 eV": 10, "3 eV": 2.8, "5 eV": 0.53}, "plasmonic_quality_−ε1/ε2_at_633_nm": 2.9, "colour_CIELAB": {"L*": 96, "a*": 0, "b*": 0, "C*": 0}, "sunlight_absorbed_by_an_opaque_piece_percent": 10, "daylight_through_a_10_nm_film_percent": 21, "width_of_hyperbolic_range_eV": 0.0, "absorption_of_a_small_sphere_in_water_um2_per_um3": {"400 to 700 nm": 4.5, "700 to 1350 nm": 1.1}, "mean_interband_ε2_from_800_to_2500_nm": 72}, "ground_state": {"method": "r²SCAN", "program": "dft", "energy_above_hull_meV_per_atom": 40, "magnetic_order": "none"}, "notes_on_the_results": {"notes": ["The free electrons' plasma energy is 7.71 eV (7.8 across c and 7.5 along c). With the transitions between bands, the lowest plasmon lies at 11.30 eV, where the mean ε₁ rises through zero and ε₂, with the free electrons' part, is 0.16.", "Up to 8 eV, the mean ε₂ of the transitions between bands has a local peak of 131 at 0.6 eV. It is already over 1 at 0.3 eV, the lowest energy that is looked at, so no onset is given. But it falls under 1 higher up. Counting only energies below 5 eV, it stays there longest from 4.17 eV, and that stretch lasts up to 18 eV, as far as is looked. A clear window, in which it stays under 1 just above the plasmon, is looked for only where the plasmon lies under 5 eV.", "The absorption of a small sphere of it in water has no strong, clear peak between 0.5 and 5 eV, but rises to 284 μm² per μm³ by 5 eV. The sphere's plasmon needs ε₁ near −3.5 and a small ε₂."]}, "run_times": {"this_property": ["r²SCAN single point with independent-particle optics (5 atoms, 648 k-points, 57 bands, k·p interpolation between the k-points): 43 s on 4 vCPUs (AMD EPYC)."]}}